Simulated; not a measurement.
{"formula": "FeS2", "space_group": "Pa-3", "property": "relaxed structure and ground state", "method": {"name": "B3LYP", "program": "dft", "in_general": "The crystal is relaxed with density functional theory in a plane-wave PAW code, using B3LYP, a hybrid functional that was fitted to molecules, with a fifth of exact exchange, with spin. DFT starts from a learned potential's guess (PET-MAD or PET-OMat) where that lies near the starting structure, and from the starting structure too where the guess goes far. A few collinear magnetic orders are tried wherever a moment survives, and the relaxation keeps the starting symmetry unless such an order lowers it. All this is at 0 K, for perfectly ordered crystals, without zero-point energy, spin–orbit coupling, a Hubbard U or long-range dispersion forces. Here r²SCAN relaxes each crystal first and searches its magnetic orders. B3LYP then relaxes it again on a coarser k-mesh, and its energy is corrected to the usual mesh by the change that r²SCAN shows between the two. In HSE06, where we tested it, that leaves an error of about 2 meV per atom in an insulator, and up to 20 in a metal. Where both functionals give a crystal no moments and a gap of over 0.15 eV, and r²SCAN shows that the coarser mesh displaces its structure, that is corrected in the same way.", "caveats": ["If this gap lies between the filled and the empty d levels of Fe, a hybrid may overstate it, since in pyrite HSE06 sets such levels over 1 eV farther apart than GW does (Zhang and Jiang, 2021, Front. Chem. 9, 747972)."]}, "values": {"volume_Å3_per_atom": 14.21, "density_g_per_cm3": 4.67, "formation_energy_eV_per_atom": -0.394, "band_gap_eV": 3.29, "least_direct_gap_eV": 3.33, "magnetic_order": "none"}, "structure": {"cell": {"a": 5.546}, "sites": [["Fe", "4a", 0, 0, 0], ["S", "8c", 0.3898, 0.3898, 0.3898]], "relaxed_in": "B3LYP", "starting_structure": "a measured one from the Crystallography Open Database", "before_relaxation": {"space_group": "Pa-3", "cell": {"a": 5.418}, "sites": [["Fe", "4a", 0, 0, 0], ["S", "8c", 0.3848, 0.3848, 0.3848]]}}, "measured": ["Measured at 295 K: a = 5.418 Å (Zuñiga-Puelles et al., Dalton Transactions, 2019; COD 7700358). The relaxed volume is 7.3% larger. In the measured cell, the relaxed fractional coordinates put every atom within 0.05 Å of its measured place. One S atom's nearest S in the measured crystal lies at 2.16 Å, and in the relaxed one those two lie 2.12 Å apart. Either the calculation or the measurement may be at fault, since published coordinates are often much less sure than the cell."], "notes_on_the_results": {"notes": ["Relaxed FeS₂: space group Pa-3, 12 atoms in the primitive cell, 14.21 Å³ per atom, 4.67 g/cm³", "Neighbours: Fe has 6 S at 2.33 Å [FeS₆ octahedron, angles 86 to 94°]. S has 1 S at 2.12 Å and 3 Fe at 2.33 Å. The shortest Fe–Fe distance is 3.92 Å.", "Formation energy: −0.394 eV per atom, from ferromagnetic bcc Fe (space group Im-3m) and orthorhombic S₈ (space group Fddd).", "Magnetism: no moments. No lower state with moments came from a search in r²SCAN, or from a start with high spins in B3LYP.", "r²SCAN had relaxed the crystal to 13.14 Å³ per atom.", "Band gap (B3LYP): 3.29 eV, indirect, from a point near k = (0.4, 0.4, 0) to Γ. The least direct gap is 3.33 eV, at Γ. If this gap lies between the filled and the empty d levels of Fe, a hybrid may overstate it, since in pyrite HSE06 sets such levels over 1 eV farther apart than GW does (Zhang and Jiang, 2021, Front. Chem. 9, 747972). On this structure r²SCAN's gap is 1.44 eV, from a point near k = (0.44, 0, 0) to Γ, and its least direct gap is 1.49 eV. Here k is in the reciprocal axes of the conventional cell."]}, "run_times": {"this_calculation": ["r²SCAN single point, 9 runs (12 atoms): from 2 s (5×5×5 k-mesh, light settings) to 46 s (5×5×5 k-mesh, spin-polarised, light settings) on 4 vCPUs (Intel Xeon), summing to 2.7 min.", "r²SCAN single point, 4 runs (spin-polarised, light settings): from 22 s (12 atoms, 250 k-points) to 2.0 min (24 atoms, 5×5×5 k-mesh) on 16 vCPUs (Intel Xeon), summing to 3.2 min.", "r²SCAN relaxation (12 atoms, 128 k-points, 5 steps): 16 s on 4 vCPUs (Intel Xeon).", "r²SCAN relaxation, 2 runs (24 atoms, 5×5×5 k-mesh, spin-polarised, 8 steps): 1.7 to 2.0 min each on 16 vCPUs (Intel Xeon).", "B3LYP single point, 4 runs (12 atoms, 54 k-points): from 13 s to 81 s (spin-polarised) on 16 vCPUs (Intel Xeon), summing to 2.5 min.", "PBEsol+U single point, 6 runs (12 atoms, 3×3×3 k-mesh, spin-polarised): 5 to 31 s each on 4 vCPUs (Intel Xeon), summing to 79 s.", "PBEsol+U search for the lowest filling of the orbitals (12 atoms, 3×3×3 k-mesh, spin-polarised, light settings): 23 s on 4 vCPUs (Intel Xeon).", "B3LYP relaxation (12 atoms, 54 k-points, 5 steps): 63 s on 16 vCPUs (Intel Xeon).", "r²SCAN single point with band energies, 3 runs (12 atoms, 54 k-points): from 7 s (bands at 7 k-points) to 11 s (bands at 21 k-points) on 4 vCPUs (Intel Xeon), summing to 29 s.", "B3LYP single point with band energies (12 atoms, 5×5×5 k-mesh, bands at 2 k-points): 64 s on 16 vCPUs (Intel Xeon).", "Together these used 3.5 vCPU-hours."]}}